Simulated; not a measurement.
{"formula": "BeSe", "space_group": "F-43m", "property": "spin–orbit splittings at the band edges", "method": {"name": "r²SCAN with spin–orbit coupling", "program": "dft", "known_error": "In our tests on 11 semiconductors with no atom heavier than tellurium, r²SCAN's split-off energies were typically 5% under the measured ones (in Carrier and Wei, arXiv:cond-mat/0403409), while its gaps are usually too narrow, and its spin splittings have had only one test against measurement (Sakano et al., arXiv:1205.3005)."}, "notes": ["The bands, and so the gap, were made self-consistent with spin–orbit coupling, with no atom moved.", "The remaining notes are on the crystal's structure and ground state.", "The gap in r²SCAN is typically 20 to 30% too narrow, by our tests."], "values": {"r²SCAN_gap_without_the_coupling_eV": 3.13, "r²SCAN_gap_with_the_coupling_eV": 2.98, "valence_top_at": "Γ", "conduction_bottom_at": "X", "valence_split_off_energy_eV": 0.43, "valence_spin_splitting_meV": 0, "conduction_spin_splitting_meV": 0, "conduction_spin_splitting_coefficient_α_eV_Å": "under 0.05"}, "measured": ["Measured: band gap 4.3 eV (adamantine, 300 K).", "Measured: band gap 4.2 eV."], "structure": {"cell": {"a": 5.163}, "sites": [["Be", "4a", 0, 0, 0], ["Se", "4c", 0.25, 0.25, 0.25]], "relaxed_in": "r²SCAN", "starting_structure": "a calculated one from the Materials Project"}, "ground_state": {"method": "r²SCAN", "program": "dft", "energy_above_hull_meV_per_atom": 0, "magnetic_order": "none"}, "notes_on_the_results": {"notes": ["Without the coupling, the valence edge at Γ is a threefold level. With it, the edge there is fourfold, counting spins, and a twofold level lies 432 meV lower, which is the split-off energy.", "Without the coupling, the conduction edge isn't a threefold level that lies clear of the other bands, so it gets no split-off energy.", "Spins at the valence edge: the band's two branches lie within 1 meV of each other. At Γ the level is fourfold, or nearly, so no one Rashba coefficient describes it.", "Spins at the conduction edge: the band's two branches lie within 1 meV of each other. Near X they have no splitting that is linear in k, or one with a coefficient under 0.05 eV Å."]}, "run_times": {"this_property": ["r²SCAN+SOC single point with band energies (2 atoms, 7×7×7 k-mesh, with a search for the band edges): 6 s on 4 vCPUs (AMD EPYC)."]}}